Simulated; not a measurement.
{"formula": "ScRu4Sn6", "space_group": "I-42m", "property": "plasma frequency and Fermi velocity", "method": {"name": "r²SCAN", "program": "The DFT code and BoltzTraP2 26.3.1", "known_error": "In our tests on 28 metals, its plasma frequencies missed the measured ones by 13% in the median and were mostly too high, most of all in the magnets Fe and FeSn, at 1.7 and 2.6 times the measured."}, "notes": ["BoltzTraP2 interpolated the bands from 102 irreducible k-points. The sums over the Fermi surface are at 300 K, without spin–orbit coupling. The plasma frequency is Drude's, unscreened. All electrons are taken to have one mean free path λ, which isn't calculated. Correlations that make electrons heavier are left out."], "values": {"plasma_frequency_eV": 1.49, "rms_fermi_velocity_1e5_m_per_s": 1.55, "resistivity_times_mean_free_path_1e-16_ohm_m2": 39.1, "lowest_plasma_frequency_eV": 1.38, "highest_plasma_frequency_eV": 1.55, "resistivity_times_mean_free_path_along_best_axis_1e-16_ohm_m2": 38.3, "resistivity_times_mean_free_path_along_worst_axis_1e-16_ohm_m2": 40.9}, "structure": {"cell": {"a": 6.817, "c": 9.796}, "sites": [["Sc", "2a", 0, 0, 0], ["Ru", "8i", 0.1775, 0.1775, 0.4248], ["Sn", "4c", 0, 0.5, 0], ["Sn", "8i", 0.1695, 0.1695, 0.7098]], "relaxed_in": "r²SCAN", "starting_structure": "a calculated one from the Alexandria database"}, "ground_state": {"method": "r²SCAN", "program": "dft", "energy_above_hull_meV_per_atom": 58, "magnetic_order": "none"}, "notes_on_the_results": {"notes": ["The plasma frequency is 1.55 eV in the ab plane and 1.38 along c, with a root mean square of 1.49. On their own k-mesh, these sums have 0.74 states per eV and atom at the Fermi level.", "The resistivity times λ is 38.3 × 10⁻¹⁶ Ω m² in the ab plane and 40.9 along c, with a harmonic mean of 39.1."]}, "run_times": {"this_property": ["r²SCAN single point with band energies (11 atoms, 200 k-points, bands at 40 k-points): 23 s on 4 vCPUs (AMD EPYC).", "r²SCAN single point with band energies, 2 runs (11 atoms, 200 k-points): 12 s (bands at 102 k-points) and 25 s (bands at 320 k-points) on 16 vCPUs (AMD EPYC).", "BoltzTraP2, band interpolation and Boltzmann transport, 2 runs (11 atoms, 6 bands): 3 s (40 irreducible k-points) and 3 s (102 irreducible k-points) on 4 vCPUs (AMD EPYC).", "Together these used 12 vCPU-minutes."]}}